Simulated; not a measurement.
{"formula": "SrLa2O4", "space_group": "Cmcm", "property": "orbital make-up of the electronic states", "method": {"name": "r²SCAN, with Löwdin's projections of the states", "program": "our DFT code", "known_error": "In our tests on 61 crystals, our DFT code and VASP agreed within 0.05 eV on a centre and 1 point on a share nine times in ten, but another choice of orbitals often changes a share by 10 to 60% of itself, and typically moves a centre by 0.1 eV, or by 0.3 for an early metal's d and 0.7 for a metal's p."}, "notes": ["Our DFT code projects the states on free atoms' orbitals, made orthogonal by Löwdin's method, and our own script averages over energy, so counts and shares are approximate.", "A shell's centre is the mean energy of the middle 80% of its filled states, over all its element's atoms, and its marks are the means around their 10% and 90% points. Its count includes its share of the bonds, so a formally empty shell has one too.", "What a shell has below the lowest energy that is counted, as in the 2s bands of N, O and F, is left out, so its count can be short.", "Energies are from the valence-band top, and states are counted down to −12 eV. A shell may have gaps between its marks, so its centre is a mean and needn't be a level. Weight in a distant band can pull a mark far out, and the centre too.", "The shares of the highest filled and the lowest empty state are means over any states that are degenerate with them. Those within 0.3 eV can differ, since a flatter band nearby can outweigh that state.", "The rest of the states lies in shells that aren't named, such as most elements' outer s, or in no orbital, as between the atoms. Most metals' empty p shells aren't projected on, so their neighbours' counts and shares take in part of that weight.", "The empty d shell of Sr is projected on for the shares, and not for the counts.", "The d shells of Sr and La are wide enough to take in part of the neighbours' states, so their weight in the filled states can be too high.", "The f shell of La is empty in the free atom, so its count is mixed in from other states, and its weight in the filled states depends much on the projection.", "r²SCAN puts the empty f levels of La too low, so their share of the lowest empty states can be too high.", "The remaining notes are on the crystal's structure and ground state.", "The gap in r²SCAN is typically 20 to 30% too narrow, by our tests."], "caution": "The crystal's structure or ground state is in some doubt; see the notes after the results.", "values": {"filled_shells": {"La 5d": {"electrons_per_atom": 1.2, "centre_eV": -1.77, "lower_mark_eV": -2.4, "upper_mark_eV": -0.8}, "La 4f": {"electrons_per_atom": 0.2, "centre_eV": -0.92, "lower_mark_eV": -1.9, "upper_mark_eV": -0.3}, "O 2p": {"electrons_per_atom": 4.9, "centre_eV": -1.25, "lower_mark_eV": -2.2, "upper_mark_eV": -0.4}}, "shares_within_0.3_eV_of_the_valence_band_top_percent": {"O 2p": 87, "La 4f": 3, "La 5d": 2, "Sr 4d": 1, "the rest": 7}, "shares_within_0.3_eV_of_the_conduction_band_bottom_percent": {"La 5d": 76, "Sr 4d": 12, "O 2p": 6, "La 4f": 5, "the rest": 1}, "shares_of_the_highest_filled_state_percent": {"O 2p": 87, "La 4f": 3, "Sr 4d": 1, "La 5d": 1, "the rest": 8}, "shares_of_the_lowest_empty_state_percent": {"La 5d": 76, "Sr 4d": 14, "O 2p": 6, "La 4f": 3, "the rest": 1}}, "structure": {"cell": {"a": 3.558, "b": 11.897, "c": 11.508}, "sites": [["Sr", "4c", 0, 0.113, 0.25], ["La", "8f", 0, 0.3682, 0.075], ["O", "4a", 0, 0, 0], ["O", "4c", 0, 0.4705, 0.25], ["O", "8f", 0, 0.2667, 0.6112]], "relaxed_in": "r²SCAN", "starting_structure": "a calculated one from the Materials Project"}, "ground_state": {"method": "r²SCAN", "program": "our DFT code", "energy_above_hull_meV_per_atom": 78, "magnetic_order": "none"}, "notes_on_the_results": {"notes": ["The remaining notes are on the crystal's structure and ground state.", "Another structure of this formula, one from the Materials Project in space group Pnma, lies 35 meV per atom below the crystal."]}, "run_times": {"this_property": ["Our DFT code, r²SCAN single point with density of states, 2 runs (14 atoms, 192 k-points, 1,280-point k-mesh for the density of states): 34 to 37 s each on 16 vCPUs (AMD EPYC).", "Of these, the runs added for the analysis of the shells (methods run: r²SCAN) used 9.1 vCPU-minutes.", "Of these, the runs added for the analysis of the band edges (methods run: r²SCAN) used 9.9 vCPU-minutes.", "A calculation may also rest on runs that weren't added for it."]}}